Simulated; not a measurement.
{"formula": "TbPd2Ge2", "space_group": "I4/mmm", "property": "vacancy", "of": {"defect": "Ge vacancy", "charge": 0}, "method": {"name": "r²SCAN supercell, relaxed in a fixed cell", "program": "our DFT code", "known_error": "In 25 pure metals the vacancy's energy was 0.3 eV from the measured one on average and up to 1.1 eV off; no alloy or metallic compound was checked, and of magnetic compounds only two oxides, whose O vacancies were 0.3 and 0.9 eV too high."}, "notes": ["It is in a supercell of 50 atoms that repeats every 9.5 Å.", "The 4f electrons of Tb are held in the core, so their moments are left out, and their number can't change beside a vacancy.", "In the compound the chemical potential of Ge is at most its element's, and wherever it is lower, the vacancy costs less by as much.", "The remaining notes are on the crystal's structure and ground state.", "Tb is calculated as trivalent, with its 4f electrons held in the core, so their moment and levels are left out. Its PAW file is pslibrary's, regenerated with an added f projector that was set by agreement with VASP."], "caution": "Some of these results are doubtful; see the notes after them.", "structure": {"cell": {"a": 4.235, "c": 10.141}, "sites": [["Tb", "2a", 0, 0, 0], ["Pd", "4d", 0, 0.5, 0.25], ["Ge", "4e", 0, 0, 0.3807]], "relaxed_in": "r²SCAN", "starting_structure": "a calculated one from the Materials Project"}, "values": {"formation_energy_with_its_atom_put_in_its_element_eV": 1.93, "the_same_with_no_atom_moved_eV": 2.17, "element_as": "Ge (space group Fd-3m)", "change_of_net_moment_without_4f_moments_muB": 0.0}, "ground_state": {"method": "r²SCAN", "program": "our DFT code", "energy_above_hull_meV_per_atom": 0, "magnetic_order_without_4f_moments": "none"}, "notes_on_the_results": {"notes": ["Relaxing moves the nearest atoms: 1 Ge by 0.30 Å inwards; 4 Pd by 0.12 Å inwards on average.", "One Tb lies 6.8 Å away, about as far as the supercell reaches, yet its bond to one Pd, which is 4.3 Å from the defect, goes from 3.30 to 3.41 Å. So the distortion may be that of the defect and its copies together, and a lone one's may differ. A learned potential (PET-OMat) gave DFT its first guess, and found no other low minimum by pushing the atoms around this vacancy. From the undistorted crystal, DFT reached the same energy.", "The remaining notes are on the crystal's structure and ground state.", "Learned potentials relaxed some other structures of this formula and put them higher, and DFT didn't calculate them, so one may still be lower."]}, "run_times": {"this_property": ["The learned potential PET-OMat, relaxations of a supercell with a vacancy (49 atoms, 1 defect position): 25 s on 16 vCPUs (Intel Xeon).", "Our DFT code, r²SCAN relaxation in a fixed cell, 3 runs (18 k-points): from 57 s (50 atoms, 4 steps) to 2.1 min (49 atoms, 5 steps) on 16 vCPUs (Intel Xeon), summing to 4.0 min.", "Our DFT code, r²SCAN single point, 7 runs: from 46 s (5 atoms, 1,750 k-points) to 9.9 min (49 atoms, 175 k-points) on 16 vCPUs (Intel Xeon), summing to 21 min.", "Our DFT code, r²SCAN single point (5 atoms, 180 k-points): 12 s on 4 vCPUs (Intel Xeon).", "Together these used 6.9 vCPU-hours.", "Its runs, timed or not, include those on the perfect crystal, but not any shared ones behind its element's energy."]}}